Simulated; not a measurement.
{"formula": "RbCa(CO3)F", "space_group": "P-62m", "property": "elastic stiffness", "method": {"name": "r²SCAN, from the stresses under strains of about 1% with the atoms relaxed, at 0 K", "program": "dft", "known_error": "In our tests of r²SCAN on semiconductors and insulators without moments, the bulk modulus was typically 6% from the measured one (167 crystals), and the shear modulus 4%, mostly too high (57)."}, "notes": ["The constants are the independent ones, in Voigt's notation, with x along a and y in the plane of a and b.", "The first three moduli are a polycrystal's, as Hill's means of Reuss's and Voigt's bounds, and they give the sound speeds and the Debye temperature. The hydrostatic bulk modulus is a single crystal's, in the limit of zero pressure. The minimum conductivity is Cahill's estimate of what vibrations alone would carry in the same solid fully disordered, at high temperature, and isn't the crystal's.", "An elastically stable crystal can still have unstable vibrations.", "The remaining notes are on the crystal's structure and ground state.", "The gap in r²SCAN is typically 20 to 30% too narrow, by our tests."], "values": {"bulk_modulus_GPa": 55.2, "shear_modulus_GPa": 25.7, "young_modulus_GPa": 66.6, "poisson_ratio": 0.3, "elastically_stable": true, "elastic_constants_GPa": {"C11": 104, "C12": 44.7, "C13": 22.8, "C33": 109, "C44": 16.4}, "density_g_per_cm3": 3.16, "hydrostatic_bulk_modulus_GPa": 55.1, "bulk_modulus_bounds_GPa": [55.1, 55.3], "shear_modulus_bounds_GPa": [23.6, 27.7], "universal_anisotropy_index": 0.85, "bulk_over_shear_modulus": 2.15, "young_moduli_along_x_y_z_GPa": [83.5, 83.5, 102], "linear_compressibilities_along_x_y_z_per_TPa": [5.67, 5.67, 6.82], "longitudinal_sound_speed_km_per_s": 5.32, "transverse_sound_speed_km_per_s": 2.85, "mean_sound_speed_km_per_s": 3.18, "debye_temperature_K": 381, "minimum_lattice_thermal_conductivity_W_per_m_K": 0.99}, "structure": {"cell": {"a": 9.163, "c": 4.433}, "sites": [["Rb", "3f", 0.2812, 0, 0], ["Ca", "3g", 0.6125, 0, 0.5], ["C", "1b", 0, 0, 0.5], ["C", "2d", "1/3", "2/3", 0.5], ["O", "3g", 0.8599, 0, 0.5], ["O", "6k", 0.2054, 0.516, 0.5], ["F", "3f", 0.6157, 0, 0]], "relaxed_in": "r²SCAN", "starting_structure": "a measured one from the Crystallography Open Database"}, "ground_state": {"method": "r²SCAN", "program": "dft", "energy_above_hull_meV_per_atom": 0, "magnetic_order": "none"}, "run_times": {"this_property": ["r²SCAN relaxation in a fixed cell for the elastic constants, 5 runs (21 atoms, 112 k-points): from 12 s (3 steps) to 51 s (6 steps) on 16 vCPUs (AMD EPYC), summing to 2.4 min."]}}